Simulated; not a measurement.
{"formula": "KCr2O4", "space_group": "P2/m", "property": "magnetic ground state among collinear orders", "method": {"name": "r²SCAN+U (U = 1 eV on Cr)", "program": "dft", "known_error": "On oxides and halides with a U in our tests, it told rightly whether a magnet has a net moment or is an antiferromagnet in 158 of 184, missed measured ordered moments by 0.3 μB on average, and gave an order to 10 of 11 that really have none. Its competing phases and elements may have used any of our builds. Put on one zero, their energies agreed within 0.13 meV per atom in nine of ten, but about one magnetic run in fifty ended in another state."}, "notes": ["The moments are spins alone, and a site's is that within a sphere whose radius is about 0.4 of its atom's shortest bond.", "A label such as Cr1 counts that element's sites, in the structure's order.", "The polarisation is averaged over about 0.1 eV."], "caution": "Some of these results are doubtful; see the notes after them.", "structure": {"cell": {"a": 5.015, "b": 2.965, "c": 6.444, "beta": 105.6}, "sites": [["K", "1a", 0, 0, 0], ["Cr", "1f", 0, 0.5, 0.5], ["Cr", "1g", 0.5, 0, 0.5], ["O", "2m", 0.2191, 0, 0.6562], ["O", "2n", 0.2785, 0.5, 0.3395]], "relaxed_in": "r²SCAN+U (U = 1 eV on Cr)", "starting_structure": "a guess, made by putting other elements into another crystal's structure, and relaxing or resizing it with learned potentials"}, "values": {"magnetic_order": "ferromagnetic", "kind_of_order_is_decided_in_this_method": false, "net_moment_μB_per_formula_unit": 5.0, "magnetisation_T": 0.63, "site_moments_μB": {"Cr1": 2.15, "Cr2": 2.17, "O1": -0.07}, "spin_polarisation_at_fermi_level_percent": 100, "whole_band_gap_of_the_insulating_spin_eV": 4.08, "list_of_orders": [{"order": "parallel spins", "energy_meV_per_magnetic_atom": 0}, {"order": "spins opposed in none of the Cr1–Cr2 pairs at 2.91 Å and all at 6.43 Å", "energy_meV_per_magnetic_atom": 0.3}, {"order": "spins opposed in half of the Cr1–Cr2 pairs at 2.91 Å, half at 6.43 Å and none of the Cr1–Cr1 pairs at 6.44 Å", "energy_meV_per_magnetic_atom": 48}, {"order": "spins opposed in all of the Cr1–Cr2 pairs at 2.91 Å and all at 6.43 Å", "energy_meV_per_magnetic_atom": 86}]}, "ground_state": {"method": "r²SCAN+U", "program": "dft", "energy_above_hull_meV_per_atom": 77}, "notes_on_the_results": {"notes": ["By their coarse meshes of k-points, the list's energies can be several meV off.", "The crystal's relaxation began in space group P-1 with 7 atoms in the primitive cell, and ended within 0.03 Å of the higher symmetry of space group P2/m.", "Learned potentials relaxed some other structures of this formula and put them higher, and DFT didn't calculate them, so one may still be lower.", "The magnetic order is undecided, since the lowest states are too close to rank with confidence. One of them has opposed spins and no net moment, and the values are for another.", "This is the lowest state found from 13 collinear starts. The list's distances and energies, per Cr, are from rougher runs with fewer k-points, on the structure relaxed from parallel spins. With the two compared states relaxed and with the full k-points, the best other state lies 0.3 meV per Cr higher. The list leaves out further states, from +48 up.", "The electrons with a U may settle in several states, and this is the lowest that a search found in this cell.", "It is a half-metal, with its gap in the minority spin.", "The crystal comes out as a metal with its U, which suits insulators: a U favours moments, and an order of charges or orbitals that would open a gap can be missed."]}}